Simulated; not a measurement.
{"formula": "NbNi3", "space_group": "Pmmn", "property": "surface energy and work function", "of": {"face": "(1 0 0)", "termination": "NbNi3, with NbNi3 at 2.11 Å beneath it as cut"}, "method": {"name": "r²SCAN on a slab", "program": "dft", "known_error": "In our r²SCAN tests, work functions were 0.2 eV too low on average and up to 0.7 (37 faces of 16 crystals), and five elements' mean surface energies within 21% of measurement; compounds' are untested."}, "notes": ["The slab has no spin, so any moment that Ni would take up at the face is left out.", "The surface stress is rough: in our test on one face of a metal, it went from 0.8 to 1.9 N/m with the mesh and the thickness.", "The cut breaks 26.3 Nb–Ni (2.59 to 2.61 Å) and 26.3 Ni–Ni (2.55 to 2.56 Å) bonds per nm², for the two new faces together.", "The slab is bare and stoichiometric. A learned potential (PET-OMat) chose its cut and starting positions, from which r²SCAN relaxed it. A reconstruction may have been missed, and no other thickness was tried."], "structure": {"origin_choice": 2, "cell": {"a": 4.214, "b": 5.065, "c": 4.513}, "sites": [["Nb", "2a", 0.25, 0.25, 0.1507], ["Ni", "2b", 0.25, 0.75, 0.1837], ["Ni", "4e", 0.25, 0.001, 0.6584]], "relaxed_in": "r²SCAN", "starting_structure": "a measured one from the Crystallography Open Database", "slab": {"atoms": 24, "thickness_A": 12.6, "surface_cell": {"a": 4.51, "b": 5.06, "gamma": 90.0}}}, "values": {"surface_energy_J_per_m2": 2.38, "work_function_eV": 4.77, "tensile_surface_stress_averaged_over_directions_N_per_m": 2.7, "outer_atoms_move_out_from_slab_middle_A": {"Nb": -0.07, "Ni": -0.05}}, "ground_state": {"method": "r²SCAN", "program": "dft", "energy_above_hull_meV_per_atom": 0, "magnetic_order": "none"}, "run_times": {"this_property": ["The learned potential PET-OMat, first guess at the structure, which DFT may not use (8 atoms): 7 s on 4 vCPUs (AMD EPYC).", "The learned potential PET-OMat, screening and relaxations of candidate slabs, 3 runs (at most 112 atoms): from 34 s (1 face) to 2.4 min (12 faces) on 16 vCPUs, summing to 3.6 min.", "r²SCAN relaxation in a fixed cell, 4 runs (cell with vacuum, 4 steps): from 77 s (24 atoms, 72 k-points) to 10 min (48 atoms, 36 k-points) on 16 vCPUs (AMD EPYC), summing to 16 min.", "r²SCAN single point, 8 runs: from 10 s (8 atoms, 2,028 k-points) to 3.0 min (48 atoms, 78 k-points, cell with vacuum) on 16 vCPUs, summing to 7.3 min.", "Together these used 7.3 vCPU-hours.", "These runs were for 4 cuts of its faces together."]}}